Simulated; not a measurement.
{"formula": "MgSnN2", "space_group": "I-42d", "property": "point defect", "of": {"defect": "N on Sn's site"}, "method": {"name": "HSE06 supercell at one k-point, with the atoms held where r²SCAN left them after a search in PBEsol, and corrected for its size", "program": "VASP 6.6.1, with our DFT code for the band gap and the permittivities, and pydefect 0.10.1 for the correction"}, "notes": ["Charges from +1 to −1 were calculated, in a supercell of 64 atoms whose images lie 9.7 Å apart. There, at one mean-value k-point, away from Γ, VASP relaxed twelve defect structures with PBEsol, and then, with r²SCAN, the best at each charge that the defect held. A relaxation stops, often at its first step in the second functional, once it is predicted to gain under 4 meV more in the first or 8 meV in the second, and that gain is counted. One that runs out of steps may have up to 50 meV left. The size correction (after Kumagai and Oba) uses a static permittivity of 9.3 to 10.2 by axis.", "VASP then ran HSE06 on three of the defect's structures and on the perfect cell, with the atoms held. Those are the states that were stable in r²SCAN or might become so, and the hybrid hasn't tested any other charge. The valence-band top is the perfect cell's highest level, moved by r²SCAN's step from its k-point to the true top, and the gap of 2.2 eV is HSE06's by our DFT code. These values leave out spin–orbit coupling, which hardly changes the ground state's gap.", "Only the nearest neighbours are listed, so longer bonds may be left out.", "The remaining notes are on the crystal's structure and ground state.", "The gap in r²SCAN is typically 20 to 30% too narrow, by our tests."], "caution": "Some of these results are doubtful; see the notes after them.", "structure": {"cell": {"a": 4.83, "c": 9.564}, "sites": [["Mg", "4a", 0, 0, 0], ["Sn", "4b", 0, 0, 0.5], ["N", "8d", 0.254, 0.25, 0.125]], "relaxed_in": "r²SCAN", "starting_structure": "a calculated one from the Open Quantum Materials Database"}, "values": {"host_band_gap_eV": 2.18, "stable_charges": null, "transition_levels": [{"charges": "+1/0", "above_valence_band_eV": 2.01, "below_conduction_band_eV": 0.16}]}, "ground_state": {"method": "r²SCAN", "program": "our DFT code", "energy_above_hull_meV_per_atom": 21, "magnetic_order": "none"}, "notes_on_the_results": {"notes": ["The study in r²SCAN has these doubts. A separate search, for the crystal's doping limits, found this defect lower, with a formation energy at the valence-band top of 4.05 eV at a charge of +2. So which charges are stable isn't settled, nor is any level or energy that this undercuts. The hybrid ran only on its structures, so a level beside a charge of +2 isn't settled here either.", "As the Fermi level rises through the gap, the defect's charge seems to go from +1 to 0. (+1/0) lies 2.01 eV above the valence-band top and 0.16 eV below the conduction-band bottom. No negative state was found to be stable in the gap (though the crossing (0/−1) lies only 0.36 eV inside the conduction band).", "Counting from the valence-band top, the study from r²SCAN's energies, in the same gap, has (+1/0) at 2.02 eV.", "At a charge of +1, it has 3 N at 1.37 Å, where Sn had 4 N at 2.07 Å (of which 1 N is now 2.91 Å away), and lies 0.7 Å off the site. At a charge of 0, with one unpaired electron and 54% of the atoms' spin on one N, it has 3 N at 1.43 Å, where Sn had 4 N at 2.07 Å (of which 1 N is now 2.82 Å away), and lies 0.6 Å off the site.", "At a charge of −1, HSE06 leaves a force of 1.9 eV/Å, net of any in the perfect cell, on an atom of a localised state that misses being stable by 0.36 eV, so that state might gain up to some tenths of an eV by relaxing.", "Not every starting structure settled in the search for a distortion that traps an electron at a charge of +1, so a lower state at a charge of 0 may have been missed.", "In r²SCAN another spin lay about as low at a charge of +1. The hybrid wasn't run with that spin, so such a charge may be more stable than it seems here.", "The remaining notes are on the crystal's structure and ground state.", "The crystal lies 21 meV per atom above another structure of this formula, one from the Materials Project in space group Pna2_1."], "on_the_method": {"known_error": "This sort of defect wasn't checked systematically, but donors' levels deeper than 0.1 eV were 0.3 eV from measured ones on average, and anion vacancies' 0.5 eV."}}, "run_times": {"this_property": ["Our DFT code, HSE06 single point (8 atoms, 147 k-points): 7.6 min on 16 vCPUs (AMD EPYC).", "Our DFT code, r²SCAN single point with band energies (8 atoms, 6×6×6 k-mesh, bands at 4 k-points): 8 s on 4 vCPUs (AMD EPYC).", "Our DFT code, r²SCAN DFPT Γ-point phonons, permittivity and Born charges with their ground state (8 atoms, 200 k-points, further k-points of its own for the field's response): 28 s on 16 vCPUs (AMD EPYC).", "pydefect, finite-size charge corrections, 13 runs: 2 to 3 s each on 4 vCPUs, summing to 29 s.", "Its runs, timed or not, include those on the perfect crystal, and the semilocal search for the defect's structures."]}}